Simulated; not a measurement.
{"formula": "YHfTiIr2", "space_group": "I-4m2", "property": "plasma frequency and Fermi velocity", "method": {"name": "r²SCAN", "program": "The DFT code and BoltzTraP2 26.3.1", "known_error": "In our tests on 28 metals, its plasma frequencies missed the measured ones by 13% in the median and were mostly too high, most of all in the magnets Fe and FeSn, at 1.7 and 2.6 times the measured."}, "notes": ["BoltzTraP2 interpolated the bands from 444 irreducible k-points. The sums over the Fermi surface are at 300 K, without spin–orbit coupling. The plasma frequency is Drude's, unscreened. All electrons are taken to have one mean free path λ, which isn't calculated. Correlations that make electrons heavier are left out."], "structure": {"cell": {"a": 4.333, "c": 10.893}, "sites": [["Y", "2a", 0, 0, 0], ["Hf", "2c", 0, 0.5, 0.25], ["Ti", "2d", 0, 0.5, 0.75], ["Ir", "4e", 0, 0, 0.3833]], "relaxed_in": "r²SCAN", "starting_structure": "a calculated one from the Alexandria database"}, "values": {"plasma_frequency_eV": 3.0, "rms_fermi_velocity_1e5_m_per_s": 2.86, "resistivity_times_mean_free_path_1e-16_ohm_m2": 16.7, "lowest_plasma_frequency_eV": 2.97, "highest_plasma_frequency_eV": 3.06, "resistivity_times_mean_free_path_along_best_axis_1e-16_ohm_m2": 16.6, "resistivity_times_mean_free_path_along_worst_axis_1e-16_ohm_m2": 16.7}, "ground_state": {"method": "r²SCAN", "program": "dft", "energy_above_hull_meV_per_atom": 45, "magnetic_order": "none"}, "notes_on_the_results": {"notes": ["The plasma frequency is 2.97 eV in the ab plane and 3.06 along c, with a root mean square of 3.00. On their own k-mesh, these sums have 0.86 states per eV and atom at the Fermi level.", "The resistivity times λ is 16.7 × 10⁻¹⁶ Ω m² in the ab plane and 16.6 along c, with a harmonic mean of 16.7."]}, "run_times": {"this_property": ["r²SCAN single point with band energies, 4 runs (5 atoms, 512 k-points): from 28 s (bands at 89 k-points) to 77 s (bands at 320 k-points) on 4 vCPUs (Intel Xeon), summing to 3.4 min.", "r²SCAN single point with band energies (5 atoms, 512 k-points, bands at 444 k-points): 28 s on 16 vCPUs (Intel Xeon).", "BoltzTraP2, band interpolation and Boltzmann transport, 3 runs (5 atoms, 4 bands): from 3 s (89 irreducible k-points) to 4 s (444 irreducible k-points) on 4 vCPUs (Intel Xeon), summing to 10 s.", "Together these used 22 vCPU-minutes."]}}